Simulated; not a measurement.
{"formula": "Zr2RhAu6", "space_group": "C2/m", "property": "orbital make-up of the electronic states", "method": {"name": "r²SCAN, with Löwdin's projections of the states", "program": "our DFT code", "known_error": "In our tests on 61 crystals, our DFT code and VASP agreed within 0.05 eV on a centre and 1 point on a share nine times in ten, but another choice of orbitals often changes a share by 10 to 60% of itself, and typically moves a centre by 0.1 eV, or by 0.3 for an early metal's d and 0.7 for a metal's p."}, "notes": ["Our DFT code projects the states on free atoms' orbitals, made orthogonal by Löwdin's method, and our own script averages over energy, so counts and shares are approximate.", "A shell's centre is the mean energy of the middle 80% of its filled states, over all its element's atoms, and its marks are the means around their 10% and 90% points. Its count includes its share of the bonds, so a formally empty shell has one too.", "Energies are from the Fermi level, and states are counted down to −12 eV, or −17 for Zr 4d. A shell may have gaps between its marks, so its centre is a mean and needn't be a level. Weight in a distant band can pull a mark far out, and the centre too.", "Densities of states are of both spins, and are converged to about 5%, except beside narrow peaks and in dips. Those at the Fermi level are averaged over about 0.1 eV, so beside a steep edge they take in its tail.", "The rest of the states lies in shells that aren't named, such as most elements' outer s, or in no orbital, as between the atoms. Most metals' empty p shells aren't projected on, so their neighbours' counts and shares take in part of that weight.", "These states are calculated without spin–orbit coupling, which would split Au 5d."], "structure": {"cell": {"a": 13.254, "b": 3.809, "c": 6.911, "beta": 113.22}, "sites": [["Zr", "4i", 0.4425, 0, 0.694], ["Rh", "2a", 0, 0, 0], ["Au", "4i", 0.1037, 0, 0.666], ["Au", "4i", 0.2256, 0, 0.3345], ["Au", "4i", 0.3373, 0, -0.0014]], "relaxed_in": "r²SCAN", "starting_structure": "a calculated one from the Alexandria database"}, "values": {"filled_shells": {"Zr 4d": {"electrons_per_atom": 3.0, "centre_eV": -3.31, "lower_mark_eV": -6.5, "upper_mark_eV": -0.5}, "Rh 4d": {"electrons_per_atom": 8.4, "centre_eV": -2.81, "lower_mark_eV": -5.3, "upper_mark_eV": -1.3}, "Au 5d": {"electrons_per_atom": 9.6, "centre_eV": -5.02, "lower_mark_eV": -6.6, "upper_mark_eV": -3.1}}, "states_at_the_fermi_level_per_eV_per_atom": 0.37, "mean_states_per_eV_per_atom_in_ranges_from_the_fermi_level": {"−1.5 to 0 eV": 0.39, "−0.3 to 0 eV": 0.39, "0 to 0.3 eV": 0.38, "0 to 1.5 eV": 0.59}, "shares_at_the_fermi_level_percent": {"Zr 4d": 40, "Au 5d": 14, "Rh 4d": 10, "the rest": 36}, "states_at_the_fermi_level_per_eV_per_atom_of_its_element": {"Zr 4d": 0.68, "Rh 4d": 0.34, "Au 5d": 0.077}}, "ground_state": {"method": "r²SCAN", "program": "our DFT code", "energy_above_hull_meV_per_atom": 58, "magnetic_order": "none"}, "notes_on_the_results": {"notes": ["Within 1.5 eV of the Fermi level the density of states, per eV and atom and averaged over about 0.1 eV, is highest (0.96) at the upper end of that range. Within 1.5 eV of the Fermi level it is lowest (0.31) at −0.45 eV."]}, "run_times": {"this_property": ["Our DFT code, r²SCAN single point with density of states (9 atoms, 600 k-points, 3,564-point k-mesh for the density of states): 84 s on 16 vCPUs (AMD EPYC)."]}}